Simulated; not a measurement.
{"formula": "Li6Au5Zn", "space_group": "C2/m", "property": "Bader charges", "method": {"name": "r²SCAN, with Bader's analysis of the density", "program": "our DFT code", "known_error": "In our tests on over 100 crystals, our DFT code's and VASP's mean charges of an element differed by 0.01 e in the median, and by about 0.3 e at most, in perchlorates, where our DFT code's match a calculation with all the electrons."}, "notes": ["Sites are numbered by element in the order of the structure's list, and are given only where an element's atoms differ by 0.05 e or more.", "A Bader charge is not an oxidation state: in a salt it's usually smaller, and in an alloy it also counts how the atoms share the space.", "Our own script averages the atoms' charges, and gives any maximum of the density on a bond between two like atoms of a non-metal or metalloid to those atoms.", "Electrons between the atoms, as in an electride, count as an atom's unless the density has a maximum there.", "The values leave out spin–orbit coupling."], "values": {"mean_charges_e": {"Li": 0.86, "Au": -1.0, "Zn": -0.14}, "charges_of_unlike_sites_e": {"Au1": -1.1, "Au2": -0.9, "Au3": -1.06}, "mean_basin_volumes_Å3": {"Li": 3.3, "Au": 27.7, "Zn": 19.9}}, "structure": {"cell": {"a": 13.714, "b": 5.662, "c": 4.627, "beta": 97.37}, "sites": [["Li", "4g", 0, 0.243, 0], ["Li", "8j", 0.1701, 0.2467, 0.6748], ["Au", "2c", 0, 0, 0.5], ["Au", "4i", 0.1662, 0, 0.1694], ["Au", "4i", 0.3405, 0, 0.8301], ["Zn", "2d", 0, 0.5, 0.5]], "relaxed_in": "r²SCAN", "starting_structure": "a calculated one from the Alexandria database"}, "ground_state": {"method": "r²SCAN", "program": "our DFT code", "energy_above_hull_meV_per_atom": 22, "magnetic_order": "none"}, "run_times": {"this_property": ["Our DFT code, r²SCAN single point with Bader charges (12 atoms, 540 k-points): 16 s on 16 vCPUs (Intel Xeon)."]}}